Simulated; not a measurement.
{"formula": "Rb4NaHg3F12", "space_group": "Im-3m", "property": "Bader charges", "method": {"name": "r²SCAN, with Bader's analysis of the density", "program": "our DFT code", "known_error": "In our tests on over 100 crystals, our DFT code's and VASP's mean charges of an element differed by 0.01 e in the median, and by about 0.3 e at most, in perchlorates, where our DFT code's match a calculation with all the electrons."}, "notes": ["A Bader charge is not an oxidation state: in a salt it's usually smaller, and in an alloy it also counts how the atoms share the space.", "Our own script averages the atoms' charges, and gives any maximum of the density on a bond between two like atoms of a non-metal or metalloid to those atoms.", "Electrons between the atoms, as in an electride, count as an atom's unless the density has a maximum there.", "The values leave out spin–orbit coupling.", "The remaining notes are on the crystal's structure and ground state.", "Without a U, r²SCAN can turn an insulating oxide or halide with moments into a metal.", "r²SCAN can give a metal moments that are too large, or that the real one lacks, and can choose the wrong order."], "caution": "The crystal's structure or ground state is in some doubt; see the notes after the results.", "values": {"mean_charges_e": {"Rb": 0.92, "Na": 0.91, "Hg": 1.4, "F": -0.73}, "mean_basin_volumes_Å3": {"Rb": 26.6, "Na": 8.0, "Hg": 16.4, "F": 16.2}}, "structure": {"cell": {"a": 8.949}, "sites": [["Rb", "8c", 0.25, 0.25, 0.25], ["Na", "2a", 0, 0, 0], ["Hg", "6b", 0, 0.5, 0.5], ["F", "12d", 0.25, 0, 0.5], ["F", "12e", 0.2561, 0, 0]], "relaxed_in": "r²SCAN", "starting_structure": "a calculated one from the Alexandria database"}, "ground_state": {"method": "r²SCAN", "program": "our DFT code", "energy_above_hull_meV_per_atom": 1, "magnetic_order": "ferromagnetic"}, "notes_on_the_results": {"notes": ["The remaining notes are on the crystal's structure and ground state.", "The ground state's Fermi level lies about 0.3 eV below a gap of about 2.3 eV, with 1 hole between them for every 20 atoms. A functional without exact exchange, or a high symmetry, can spread out a carrier that the real crystal traps."]}, "run_times": {"this_property": ["Our DFT code, r²SCAN single point with Bader charges (20 atoms, 7×7×7 k-mesh, spin-polarised): 19 s on 16 vCPUs (Intel Xeon)."]}}